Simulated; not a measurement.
{"property": "capture of carriers at a defect's level", "host": "fluorite CaF₂", "formula": "CaF2", "space_group": "Fm-3m", "defect": "a vacancy of Ca", "symbol": "v_Ca", "level": "(+1/0)", "series": ["Capture at the levels of v_Ca in fluorite CaF₂", "Capture at the (+1/0) level of v_Ca in fluorite CaF₂, alone and with a neighbouring defect", "Capture at the (+1/0) level of defects on a site of Ca in fluorite CaF₂", "Capture at the (+1/0) level of a vacancy on a cation's site, in several hosts"], "method": "Every value is calculated by DFT, and not measured, in our plane-wave PAW DFT code. Each is under its method's name: the screened hybrid HSE06; DD-r²SCAN, which is r²SCAN with a share of 1/ε∞ = 0.456 of unscreened exact exchange; the middle-range hybrid HISS; or plain r²SCAN, whose gap is too narrow. The cell has 120 sites, on r²SCAN's lattice, with one mean-value k-point and smooth cutoffs centred on 510 eV (HSE06 and HISS) and 570 eV (DD-r²SCAN and r²SCAN). Each charge's start came from a search of many sites, shapes and spins in r²SCAN and HSE06, on an earlier build. HSE06 relaxed those starts. To find two states that a downhill path joins, one charge's structure is then given the other charge and relaxed. Each method relaxed both states at those spins, and followed each along the line through the minima, with closed shells kept unpolarised. Lower electronic states were searched for at both minima's structures, and not at the other points. The points take a looser SCF tolerance than the default, which moved a test's energy by under 0.2 meV. Where the carrier leaves its orbital on the defect, the difference of the two curves is extended as a straight line. Levels have Kumagai and Oba's correction (Phys. Rev. B 89, 195205), and count from that method's own band edges. The ions beyond the cell are added, as a second vibration that a point charge displaces, to the relaxation energies, Huang–Rhys factors, light, barriers and cross-sections. Cross-sections follow Alkauskas, Yan and Van de Walle (Phys. Rev. B 90, 075202), on each method's anharmonic curves. All take HSE06's electron–phonon coupling with the bands within 26 meV of the edge, uncorrected for the cell's charge, and a point charge's Sommerfeld factor at HSE06's harmonic mean mass. That analysis is by our own code. There is no spin–orbit coupling, dispersion term, vibrational entropy or narrowing of the gap by vibrations.", "lab_check": {"result": "This kind missed most of the marks that were set before it was compared with measurements. Only its levels passed. The figures are HSE06's, mostly for Si, Ge and GaN, and no gate oxide or silicon nitride was checked.", "levels": "Passed in HSE06 and DD-r²SCAN, and missed in the other two. 55 of 57 were found, and missed by 0.13 eV on average (10% of the gap), and by up to 0.67. DD-r²SCAN's missed by 0.13, HISS's by 0.18 and r²SCAN's by 0.28. Differences within a host missed by 0.14 eV, which is 90% of their mean size, though those over 0.2 eV had the right sign in 93% of pairs. The only three in oxides (Ga₂O₃ and ZnO) were all about 0.4 eV too shallow (34 to 71% of their depth). HSE06's gaps of GaN and AlN are 8% too narrow, and the other hybrids' 5 to 16% too wide. Oxides' gaps may be further off.", "relaxation_energies": "Missed. 20 were too large by 0.17 eV on average (53% of the measured mean), as an offset and not a factor, and the other hybrids' were larger still. In GaN about 0.07 eV of that comes from how the measured ones are defined. Changes within a host were good to 28%, and those over 0.1 eV had the right sign in 96% of pairs. Ten phonon energies were 37% too low, largely as they leave out the ions beyond the cell.", "light": "Missed. All 16 energies were too low, by 0.45 eV on average (17%; DD-r²SCAN's missed by 12% and HISS's by 11%) and by up to 1.3 in ZnO, though changes over 0.2 eV within a host all had the right sign. Ten widths in GaN were within 11% on average, but their order was unreliable.", "cross_sections": "Missed badly. 30 of 44 got a value. The 16 that release under three times their relaxation energy were off by a median factor of 10, and by up to 10⁵. The other 14 were off by a median factor of about 6,000, and by up to 10¹⁰ or more, nearly all too low, as were all 7 at attractive centres.", "barriers": "Missed. The cross-sections' own had a value for only 11, which missed by 0.02 eV on average, or as much as their size. Of the 16 classical barriers on the curves, 8 were under 0.1 eV, and the rest were 0.12 to 2.3 eV. So a high barrier or a small cross-section here doesn't show that the real capture is slow."}, "known_error": "A random sample, of 69 levels of 25 defects, was repeated in HSE06 in a cell about twice as large, at one k-point. In gaps over 2 eV the levels moved by 0.3% of the gap on average, the relaxation energies by 1.5% of their mean and the barriers by 5% of theirs. In narrower gaps those were 1.3%, 7% and 27%, the last mostly in a few cases. Cross-sections typically moved under twofold, but at worst by over 10⁵ (in Ge). By the later, fuller set of those repeats, about one in nine distances between the minima, and one in seven Huang–Rhys factors, moved by 10% or more. Searching 26 crossings in all coordinates changed their barriers by about 20% of their mean, and lowered 5 by over 0.1 eV. In a small cell, VASP's HSE06 repeated 172 sums of the two relaxation energies to 0.3% of their mean in the wider gaps, and to 0.5% in the narrower. In one more it ended in another electronic state, and was 55% higher. A barrier that rests on an extended curve is rough. Searching 61 defects again, with three times the random moves, found a lower state at 7 of their 183 stable charges (4%).", "definitions": "Q is the mass-weighted distance along the straight line from the higher charge's minimum (x = 0) to the lower's (x = 1). A charge's relaxation energy is its energy at the other's structure above its own minimum. Its phonon energy is from the cell's curvature along Q about that minimum, and its Huang–Rhys factor counts the phonons in its relaxation. A barrier on the curves is the least classical energy at which the two states meet, with the carrier at its band's edge. Tunnelling or a crossing off the line can make a real activation energy far lower, and a repulsive centre's field adds to it. Marcus's is (released − λ)²/4λ, for the mean relaxation energy λ, where the two are within twofold. A capture is inverted if it releases more than the final charge's relaxation energy. Light's energies are vertical ones, between the level and that band's edge. They're given where they lie in the gap and both charges keep the carrier on the defect, and don't show that it glows. A width is at half height, for a Gaussian. It takes one vibration along the line for all those in the cell, and so is narrower than they would give wherever soft and stiff ones both take part. A cross-section is for direct capture by many phonons alone, into one final structure, and is the coefficient over √(3kT/m), with the density-of-states mass. It leaves out capture through excited or hydrogen-like states, other vibrations, Auger capture and light, so a real one can be far larger. The carrier is taken to be in its band, though many oxides trap holes by themselves. A host's atom between the sites, with an empty site beside it, has sometimes just swung aside by about 1 Å, with its bonds whole. A small v is a vacancy.", "notes_with_values_in_HSE06_unless_they_name_another_method": ["Some of these results are doubtful; see the notes after them."], "band_gap_eV": {"HSE06": 9.44, "DD-r²SCAN": 12.76, "HISS": 10.6, "r²SCAN": 8.03}, "level_above_valence_band_eV": {"HSE06": 1.13, "DD-r²SCAN": 3.17, "HISS": 1.66, "r²SCAN": 0.15}, "distance_between_the_minima_u½Å": {"HSE06": 4.64, "DD-r²SCAN": 5.74, "HISS": 4.99, "r²SCAN": 4.42}, "longest_move_of_an_atom_Å": {"HSE06": 0.7, "DD-r²SCAN": 1.06, "HISS": 0.86, "r²SCAN": 0.65}, "part_of_each_relaxation_energy_from_ions_beyond_the_cell_eV": 0.56, "states": [{"charge": 1, "net_spin_μB": 1, "structure_in_HSE06": "One F lies between the sites, with 1 F at 1.40 Å. One F lies between the sites, with 1 F at 1.40 Å and 1 Ca at 2.46 Å. A 4-fold site of F is empty, 1.36 Å from the F and 1.70 Å from the F. A 4-fold site of F is empty, 2.11 Å from the F and 1.22 Å from the F. An 8-fold site of Ca is empty, 1.19 Å from the F and 1.80 Å from the F. Those two atoms are 1.40 Å apart.", "relaxation_is_a_rough_one_from_an_extended_curve_in": "HSE06, HISS and r²SCAN", "relaxation_energy_eV": {"HSE06": 1.73, "DD-r²SCAN": 2.58, "HISS": 2.21, "r²SCAN": 1.34}, "phonon_energy_meV": {"HSE06": 42, "DD-r²SCAN": 33, "HISS": 43, "r²SCAN": 35}, "Huang_Rhys_factor": {"HSE06": 37.0, "DD-r²SCAN": 71.0, "HISS": 48.0, "r²SCAN": 32.0}}, {"charge": 0, "net_spin_μB": 0, "structure_in_HSE06": "One F lies between the sites, with 1 F at 1.41 Å. One F lies between the sites, with 1 F at 1.41 Å and 1 Ca at 2.46 Å. A 4-fold site of F is empty, 1.38 Å from the F and 1.70 Å from the F. A 4-fold site of F is empty, 2.12 Å from the F and 1.22 Å from the F. An 8-fold site of Ca is empty, 1.18 Å from the F and 1.80 Å from the F. Those two atoms are 1.41 Å apart.", "relaxation_energy_eV": {"HSE06": 3.61, "DD-r²SCAN": 4.01, "HISS": 3.95, "r²SCAN": 2.96}, "phonon_energy_meV": {"HSE06": 33, "DD-r²SCAN": 32, "HISS": 33, "r²SCAN": 32}, "Huang_Rhys_factor": {"HSE06": 100.0, "DD-r²SCAN": 120.0, "HISS": 110.0, "r²SCAN": 84.0}}], "electron_capture": {"reaction": "v_Ca(+1) + e⁻ → v_Ca(0)", "centre": "attractive", "energy_released_eV": {"HSE06": 8.31, "DD-r²SCAN": 9.59, "HISS": 8.94, "r²SCAN": 7.89}, "barrier_rests_on_an_extended_curve_in": "HSE06, DD-r²SCAN and r²SCAN", "barrier_on_the_curves_eV": {"r²SCAN": "over 2.5"}, "Marcus's_barrier_eV": {"DD-r²SCAN": "over 2.5", "HISS": "over 2.5"}, "emitted_light_eV": {"HSE06": 4.69, "DD-r²SCAN": 5.59, "HISS": 4.99, "r²SCAN": 4.92}, "its_width_at_0_K_eV": {"HSE06": 0.97, "DD-r²SCAN": 0.9, "HISS": 0.99, "r²SCAN": 0.78}, "absorbed_light_that_frees_the_carrier_eV": {"DD-r²SCAN": 12.17}, "doubts_on_the_cross_section": "An attractive centre often captures much faster through its hydrogen-like states.", "direct_multiphonon_cross_section_at_300_K_cm²": {"HSE06": "under 1e-24", "HISS": "under 1e-24", "r²SCAN": "under 1e-24"}, "in_HSE06": {"coupling_eV_per_u½Å": 0.0095, "coupling_taken_at": "v_Ca(+1)", "Sommerfeld_factor_at_300_K": 17.0}}, "hole_capture": {"reaction": "v_Ca(0) + h⁺ → v_Ca(+1)", "centre": "neutral", "energy_released_eV": {"HSE06": 1.13, "DD-r²SCAN": 3.17, "HISS": 1.66, "r²SCAN": 0.15}, "barrier_rests_on_an_extended_curve_in": "HSE06, DD-r²SCAN, HISS and r²SCAN", "barrier_on_the_curves_eV": {"DD-r²SCAN": 0.06, "HISS": 0.07, "r²SCAN": "0.3 to 0.5, by where the extension begins"}, "Marcus's_barrier_eV": {"DD-r²SCAN": 0.0, "HISS": 0.16}, "emitted_light_eV": {"DD-r²SCAN": 0.59}, "absorbed_light_that_frees_the_carrier_eV": {"HSE06": 4.75, "DD-r²SCAN": 7.18, "HISS": 5.61, "r²SCAN": 3.11}, "no_cross_section": "No usable electron–phonon coupling was obtained."}, "agreement_between_methods": {"the_level_lies": {"in the gap's lower half": "HSE06, DD-r²SCAN, HISS and r²SCAN"}, "the_lower_barrier_on_the_curves_is": {"the hole's": "HSE06, DD-r²SCAN and HISS"}, "the_electron's_capture_is": {"inverted": "HSE06, DD-r²SCAN, HISS and r²SCAN"}, "the_hole's_capture_is": {"not inverted": "HSE06, HISS and r²SCAN", "inverted": "DD-r²SCAN"}, "range_of_λ_among_the_hybrids_as_percent_of_its_mean": 21}, "atoms_in_HSE06": {"orbital_that_takes_the_carrier": "By Löwdin's projections at x = 0.5 and one k-point, which can make like atoms differ, it has 48% on F3 (mostly p) and 40% on F5 (mostly p), and 1% on the half of the atoms that is furthest from the defect.", "bonds_and_near_distances_that_change_most_Å_from_+1_to_0": ["F5–F3 1.946 → 2.966", "F11–F3 3.618 → 4.205", "F4–F3 3.662 → 4.223", "Ca8–F3 2.747 → 2.245", "Ca6–F3 2.736 → 2.245", "Ca7–F5 2.535 → 2.242", "Ca5–F5 2.514 → 2.242", "Ca9–F14 2.474 → 2.305", "F14–Ca10 2.437 → 2.297"], "columns": "atom | place at x = 0, in Å from the defect's middle | move to x = 1, in Å | moments at x = 0 and 1, in μB | Bader charges likewise", "nearest_atoms": ["F1 | 0.05 0.30 0.63 | 0.00 -0.01 0.01 | 0.00 0.00 | -0.11 -0.12", "F2 | -0.10 -0.44 -0.56 | 0.01 0.00 -0.01 | 0.00 0.00 | 0.03 0.02", "F3 | 2.20 0.88 -2.19 | 0.20 0.64 -0.21 | 0.53 0.00 | -0.41 -0.84", "F4 | -0.58 -1.50 -2.38 | 0.00 0.03 0.01 | 0.00 0.00 | -0.79 -0.79", "F6 | -0.44 -3.73 0.43 | -0.02 0.02 0.01 | 0.00 0.00 | -0.86 -0.86", "F7 | -0.43 3.84 0.43 | -0.01 0.00 0.01 | 0.00 0.00 | -0.86 -0.86", "Ca1 | -1.99 0.04 1.99 | 0.00 -0.01 0.00 | 0.00 0.00 | 1.69 1.69", "F8 | -2.94 -1.36 0.47 | 0.00 0.01 -0.01 | 0.00 0.00 | -0.86 -0.86", "Ca2 | 1.05 -2.73 1.87 | 0.00 -0.01 0.00 | 0.00 0.00 | 1.70 1.70", "F9 | -2.94 1.40 0.45 | 0.01 0.00 0.00 | 0.00 0.00 | -0.86 -0.86", "Ca3 | -1.86 2.83 -1.06 | 0.01 0.01 0.00 | 0.00 0.00 | 1.70 1.70", "F10 | -0.46 1.44 2.95 | 0.00 -0.01 0.01 | 0.00 0.00 | -0.85 -0.85", "Ca4 | -1.88 -2.78 -1.05 | 0.00 0.01 0.00 | 0.00 0.00 | 1.70 1.70", "F11 | 2.34 -1.45 0.58 | -0.01 0.00 0.00 | 0.00 0.00 | -0.84 -0.84", "F12 | -0.58 1.54 -2.36 | -0.01 -0.01 0.02 | 0.00 0.00 | -0.84 -0.84", "F13 | 2.39 1.61 0.58 | -0.01 -0.01 0.01 | 0.00 0.00 | -0.84 -0.84", "Ca5 | 3.64 -2.62 -0.86 | -0.04 0.00 -0.07 | 0.00 0.00 | 1.72 1.71", "Ca6 | 0.83 2.73 -3.66 | 0.09 -0.02 0.07 | 0.00 0.00 | 1.71 1.71", "Ca7 | 0.87 -2.66 -3.67 | 0.07 0.01 0.05 | 0.00 0.00 | 1.71 1.71", "Ca8 | 3.68 2.76 -0.84 | -0.07 -0.04 -0.10 | 0.00 0.00 | 1.71 1.71", "F14 | 2.27 3.87 -2.27 | -0.02 0.28 0.02 | 0.01 0.00 | -0.85 -0.85", "Ca9 | 0.91 5.46 -0.93 | 0.00 0.04 0.00 | 0.00 0.00 | 1.71 1.71", "Ca10 | 3.59 5.44 -3.59 | 0.00 0.02 0.01 | 0.00 0.00 | 1.71 1.71"]}, "curves_in_HSE06": {"columns": "x | Q in u½Å | the cell's energy in eV above its own minimum, of v_Ca(+1) | of v_Ca(0). Brackets mark a point that the curve leaves out, as one charge's electrons are changing their state there or before it, and a dash one that wasn't obtained.", "points": ["-0.51 | -2.37 | 2.680 | (9.563)", "-0.42 | -1.93 | 1.468 | (7.810)", "-0.30 | -1.41 | 0.640 | 6.150", "-0.22 | -1.02 | 0.286 | 5.105", "0.00 | 0.00 | 0.000 | 3.050", "0.17 | 0.77 | 0.090 | 1.974", "0.33 | 1.55 | 0.291 | 1.214", "0.50 | 2.32 | 0.535 | 0.670", "0.67 | 3.09 | 0.757 | 0.297", "0.83 | 3.86 | 0.931 | 0.075", "1.00 | 4.64 | (1.099) | 0.000", "1.23 | 5.70 | (1.389) | 0.146", "1.46 | 6.78 | (1.876) | 0.609", "1.69 | 7.86 | – | 1.402", "1.94 | 9.00 | – | 2.588"]}, "host_crystal": {"primitive_cell_Å": ["2.7193 -2.7193 0.0000", "-2.7193 0.0000 -2.7193", "2.7193 2.7193 0.0000"], "supercell_matrix": [[-4, -3, -1], [-2, 2, 1], [-2, -3, -4]], "nearest_image_Å": 12.8, "means_over_directions_in_r²SCAN": {"optical_permittivity": 2.19, "static_permittivity": 7.24, "mean_longitudinal_optical_phonon_meV": 59}, "masses_of_one_band_and_valley_in_HSE06": {"electron": {"density_of_states": 0.55, "harmonic_mean": 0.55}, "hole": {"density_of_states": 3.4, "harmonic_mean": 1.9}}}, "notes_on_the_results": {"notes_with_values_in_HSE06_unless_they_name_another_method": ["At the other charge's structure v_Ca(0) has a lower electronic state than the one whose values are given: by 0.13 eV in r²SCAN (net spin 0 μB).", "In HSE06, DD-r²SCAN, HISS and r²SCAN an atom moves by over 0.6 Å, so one straight vibration describes the change only roughly.", "In DD-r²SCAN an atom ended over 0.25 Å from its start, so the values are for another structure than HSE06's."]}, "run_times": ["HSE06 relaxation and search for lower electronic states in our DFT code, 3 runs (119 atoms): 19 to 20 s each on one H100.", "HSE06 in our DFT code: both charges' relaxations, the points of both curves, and the searches for lower electronic states (119 atoms): 141 s on one H100.", "HSE06 relaxation of the perfect supercell, and band edges in the primitive cell, in our DFT code (120 atoms): 10 s on one H100.", "HSE06 electron–phonon couplings with the band edges in our DFT code (119 atoms): 135 s on one H100.", "DD-r²SCAN in our DFT code: both charges' relaxations, the points of both curves, and the searches for lower electronic states (119 atoms): 299 s on one H100.", "DD-r²SCAN relaxation of the perfect supercell, and band edges in the primitive cell, in our DFT code (120 atoms): 18 s on one H100.", "HISS in our DFT code: both charges' relaxations, the points of both curves, and the searches for lower electronic states (119 atoms): 233 s on one H100.", "HISS relaxation of the perfect supercell, and band edges in the primitive cell, in our DFT code (120 atoms): 21 s on one H100.", "r²SCAN in our DFT code: both charges' relaxations, the points of both curves, and the searches for lower electronic states (119 atoms): 1,098 s on 32 vCPUs (Intel Xeon).", "r²SCAN relaxation of the perfect supercell, and band edges in the primitive cell, in our DFT code (120 atoms): 43 s on 32 vCPUs (Intel Xeon)."]}